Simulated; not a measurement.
{"formula": "CsK2Ho(PO4)2", "space_group": "P-3m1", "property": "lattice thermal conductivity", "of": {"temperature_K": 600}, "method": {"name": "the phonons' Boltzmann equation with three-phonon, four-phonon and isotope scattering, and wave-like tunnelling between branches, on forces from r²SCAN", "program": "Our DFT code, phono3py 4.13 and FourPhonon 1.3, with our own scripts for the force constants", "known_error": "In our tests near 300 K, some in PBEsol, crystals that were too anharmonic for this method or had imaginary modes came out at 0.3 to 4 times the measured value."}, "notes": ["An element's sites are numbered in the order in which the structure lists them.", "Wavevectors q are in the reciprocal axes of the conventional cell.", "Our tests of these vibrations against measurement had no crystal with a partly filled 4f shell in the core.", "The remaining notes are on the crystal's structure and ground state.", "Ho is calculated as trivalent, with its 4f electrons held in the core, so their moment and levels are left out. Its PAW file is pslibrary's, regenerated with an added f projector that was set by agreement with VASP.", "The gap in r²SCAN is usually too narrow, but the 4f levels that are left out, above all Pr's and Tb's, can really lie inside a wide gap, and make the real one narrower still."], "caution": "Some of these results are doubtful; see the notes after them.", "structure": {"cell": {"a": 5.651, "c": 7.955}, "sites": [["Cs", "1a", 0, 0, 0], ["K", "2d", "1/3", "2/3", 0.254], ["Ho", "1b", 0, 0, 0.5], ["P", "2d", "1/3", "2/3", 0.7313], ["O", "2d", "1/3", "2/3", 0.9214], ["O", "6i", 0.1849, 0.8151, 0.6624]], "relaxed_in": "r²SCAN", "starting_structure": "a measured one from the Crystallography Open Database"}, "values": {"conductivity_W_per_m_K": null}, "ground_state": {"method": "r²SCAN", "program": "our DFT code", "energy_above_hull_meV_per_atom": 0, "magnetic_order_without_4f_moments": "none"}, "notes_on_the_results": {"notes": ["The conductivity isn't settled, since the calculation gives its phonons a mean width of 25.9% of their frequencies, counting none as over 100%, which is too wide for the method, whose limit is 8%. That width may be the method's error, since the crystal has stiff bonds, with phonons up to 1169 cm⁻¹, and where such bonds swing, as in a molecular ion, this method can overstate four-phonon scattering. Without four-phonon scattering, whose calculated rates are unsure once they are so high, the mean width would be 7.3%. The fitted force constants give no imaginary phonon.", "The solution itself came to 0.77 W/(m K), as a mean over directions. That and the figures below may be far off, and count as no values. In our tests, crystals that were too anharmonic mostly came out at 0.4 to 0.9 times their measured conductivities, but CuI at 4 times. The force constants were fitted to the forces in 86 randomly displaced supercells, with Born charges found by perturbation theory in our DFT code with r²SCAN.", "By direction, the solution came to 0.79 W/(m K) in the plane of a and b, and 0.72 along c.", "The heat capacity is 2.36 MJ/(m³ K). In displacements as large as classical thermal motion's, the cubic forces are 20% of the harmonic ones. The strongest bonds set that figure, which says little of a loosely held atom. Over all the modes, most of which carry little heat, the phonons' widths are on average 25.9% of their frequencies, and would be 7.3% without four-phonon scattering. Four-phonon collisions make 47% of the scattering of those that carry the heat.", "Half of the heat is carried by phonons below 49 cm⁻¹, and nine tenths below 538, in a spectrum that reaches 1169 and whose widest gap runs from 593 to 971. Half is carried by free paths of over 0.96 nm, in modes that hold 0.77% of the heat capacity. Half is carried by phonons that are faster than 2.5 km/s, and half by those that live longer than 0.67 ps. These medians follow whichever modes still carry the heat, so more scattering can raise them.", "By frequency, in steps of 200 cm⁻¹ from zero, the shares of the heat are 76, 12, 6, 0, 0 and 6%. By branch, counted from the lowest at each wavevector, the first 6 carry 22, 22, 9, 2, 2 and 1%, and the other 36 together 41%.", "These are the 8 modes with the largest shares of the heat on this mesh of 567 wavevectors, each with its number of equivalent wavevectors, its frequency, speed and lifetime, and their joint share: branch 2 at q = (1/9, 0, 0), ×6, 25 cm⁻¹, 3.2 km/s, 6.8 ps, 10.9%; branch 1 at q = (1/9, 0, 0), ×6, 21 cm⁻¹, 2.9 km/s, 7.2 ps, 9.2%; branch 1 at q = (1/9, 0, 1/7), ×6, 25 cm⁻¹, 2.9 km/s, 5.1 ps, 5.4%; branch 2 at q = (0, 1/9, 1/7), ×6, 26 cm⁻¹, 2.6 km/s, 3.9 ps, 3.2%; branch 3 at q = (0, 0, 1/7), ×2, 22 cm⁻¹, 3.7 km/s, 4.4 ps, 2.6%; branch 1 at q = (0, 1/9, 1/7), ×6, 21 cm⁻¹, 1.9 km/s, 4.7 ps, 2.2%; branch 3 at q = (1/9, 0, 0), ×6, 42 cm⁻¹, 4.8 km/s, 0.59 ps, 2.2%; branch 1 at q = (0, 0, 1/7), ×2, 17 cm⁻¹, 2.7 km/s, 5.6 ps, 1.8%. The modes nearest Γ also stand for the longer waves that the mesh misses, so their shares, and those of the lowest frequencies, depend on the mesh. The four-phonon rates are sampled at random, so the lifetime and share of a mode that is scattered mostly that way can be far off.", "It would be 63% higher without four-phonon scattering, the same with one isotope of each element, and the same by relaxation times. Tunnelling between modes gives 68% of it, or 0.52 W/(m K), which is left out of the shares of the heat above. Our own correction for the longest sound waves, which phono3py's mesh samples poorly, gives 5% of the conductivity. In grains of 100 nm, whose walls scatter every phonon, it is 0.75 W/(m K), or 97% as much. That includes 0.52 W/(m K) of tunnelling, which was calculated again with the walls' scattering added to the modes' widths. Of the heat in those grains, tunnelling aside, half is carried below 65 cm⁻¹ and nine tenths below 542, and the lowest three branches carry 49%. With tunnelling, the conductivity within such a grain is 0.77 W/(m K) along a, 0.77 along b and 0.71 along c. Tunnelling isn't calculated again for the mean values without four-phonon scattering and with one isotope of each element, but is held at 0.52 W/(m K).", "By the fitted force constants, the lowest optical mode at Γ is 61 cm⁻¹, with 75% of its kinetic energy on O (66% on O2) and 20% on K; and the lowest mode of the waves that double the cell, at A, is 31 cm⁻¹, with 53% of its kinetic energy on O (44% on O2), 33% on Cs and 11% on K. Under 40 cm⁻¹ the fit can be off by tens of cm⁻¹, and can hide a weak instability. A mode can be low because its atoms are heavy, so these shares needn't show which atom is held most loosely.", "At 600 K its phonons are strongly damped. Heat then also shifts their frequencies, which is left out, and can change the value by a third or more. The widths and the four-phonon share may be too high, and the conductivity too low, since the crystal has stiff bonds, with phonons up to 1169 cm⁻¹, and where such bonds swing, as in a molecular ion, this method can overstate four-phonon scattering. The 4f levels of Ho, which scatter phonons and hold heat in a real crystal, are left out.", "A separate calculation of its harmonic spectrum, by frozen waves, found no imaginary mode at its own wavevectors."]}, "run_times": {"this_property": ["Drawing of randomly displaced supercells: 2 s on 4 vCPUs (AMD EPYC).", "Our DFT code, r²SCAN single point, 62 runs: from 7 s (56 atoms, 6 k-points) to 20 s (70 atoms, 9 k-points) on 16 vCPUs (AMD EPYC), summing to 13 min.", "Our DFT code, r²SCAN single point, 28 runs: from 19 s (42 atoms, 6 k-points) to 27 s (42 atoms, 2×2×2 k-mesh) on 4 vCPUs (AMD EPYC), summing to 11 min.", "Our DFT code, r²SCAN DFPT permittivity and Born charges with their ground state (14 atoms, 48 k-points): 30 s on 16 vCPUs (AMD EPYC).", "phono3py and FourPhonon, phonon Boltzmann transport with three-phonon scattering and randomly sampled four-phonon processes, after a fit of force constants to given forces (14 atoms, 567 three-phonon q-points): 4.1 min on 16 vCPUs (AMD EPYC).", "Together these used 5.3 vCPU-hours."]}}